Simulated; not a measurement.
{"formula": "ZrW2O8", "space_group": "P2_13", "property": "point defect", "of": {"defect": "W on Zr's site"}, "method": {"name": "r²SCAN supercell at one k-point, searched from several starting structures in PBEsol, relaxed in VASP, given its energies by single points in our DFT code, corrected for its size, and set against HSE06's band edges", "program": "VASP 6.6.1 for the supercells' structures, with our DFT code for their energies, our DFT code for the band edges and the permittivity, and pydefect 0.10.1 for the correction", "known_error": "This sort of defect wasn't checked systematically, but donors' levels deeper than 0.1 eV were 0.4 eV from measured ones on average, and anion vacancies' 0.6 eV; formation energies were 0.5 eV off for Schottky and Frenkel pairs, nearly all in halides, and a like calculation of neutral oxygen vacancies was 0.8 eV off. All those tests but the oxygen vacancies' had VASP's energies for the supercells, and not our DFT code's. The cells weren't relaxed again in our DFT code, which would usually change the energies only slightly. A capture's relaxation and emission peak are more sensitive to that."}, "notes": ["Each charge's spin was chosen at a k-point that splits degenerate levels, and in PBEsol unless another came close there, so a higher one may be the true one. Only the nearest neighbours are listed, so longer bonds may be left out. In such a compound of W, HSE06's gap may be too wide as well as too narrow, and the levels' depths err with it. The edges' error also passes into the formation energies of charged states, and of those with a shallow or localised carrier.", "The remaining notes are on the crystal's structure and ground state.", "In a wide-gap oxide of Ti, V, Nb, Ta, Mo or W, the gap in r²SCAN is typically 0 to 15% below the measured edge of absorption, by our tests."], "caution": "Some of these results are doubtful; see the notes after them.", "structure": {"cell": {"a": 9.21}, "sites": [["Zr", "4a", 0.2516, 0.2516, 0.2516], ["W", "4a", 0.5914, 0.5914, 0.5914], ["W", "4a", 0.8497, 0.8497, 0.8497], ["O", "4a", 0.484, 0.484, 0.484], ["O", "4a", 0.7409, 0.7409, 0.7409], ["O", "12b", 0.036, 0.8064, 0.8166], ["O", "12b", 0.0442, 0.3036, 0.188]], "relaxed_in": "r²SCAN", "starting_structure": "a measured one from the Crystallography Open Database"}, "values": {"host_band_gap_eV": 5.18, "stable_charges": [2, 1, 0, -1], "further_charges_may_be_stable": true, "transition_levels": [{"charges": "+2/+1", "above_valence_band_eV": 3.09, "below_conduction_band_eV": 2.09}, {"charges": "+1/0", "above_valence_band_eV": 3.69, "below_conduction_band_eV": 1.49}, {"charges": "0/-1", "above_valence_band_eV": 4.27, "below_conduction_band_eV": 0.91}], "formation_energy_with_fermi_level_at_valence_band_top_eV": {"+2": -5.14, "+1": -2.06, "0": 1.64, "-1": 5.91, "-2": 11.74}, "formation_energy_with_fermi_level_in_mid_gap_eV": 0.04, "growth_for_these_energies": {"favours_the_defect": "most", "chemical_potentials_from_elements_at_0_K_eV": {"W": -2.39, "Zr": -6.65}, "in_equilibrium_with": ["the phases into which the crystal would decompose, in its place", "solid WO₃ from the Materials Project", "solid ZrO₂ from the Materials Project", "solid W₉O₂₆ (structure by analogy)"]}, "opposite_growth": {"chemical_potentials_from_elements_at_0_K_eV": {"W": -5.95, "Zr": -9.03}, "in_equilibrium_with": ["the phases into which the crystal would decompose, in its place", "O₂ gas at 1000 K and 1 bar", "solid WO₃ from the Materials Project", "solid ZrO₂ from the Materials Project"], "adds_to_formation_energy_eV": 1.19}, "unpaired_electrons": {"+2": 0, "+1": 1, "0": 2, "-1": 3}, "capture_of_a_carrier": {"charge_before": 1, "captures": "hole", "zero_phonon_line_eV": 3.09, "relaxation_energy_eV": 0.7, "mean_phonon_energy_meV": 108, "huang_rhys_factor": null, "classical_barrier_to_nonradiative_capture_eV": 2.06, "emission_peak_if_radiative_eV": 2.39, "emission_width_at_300_K_eV": 0.66}}, "ground_state": {"method": "r²SCAN", "program": "our DFT code", "energy_above_hull_meV_per_atom": 47, "magnetic_order": "none"}, "notes_on_the_results": {"notes": ["Charges from +2 to −4 were calculated, in a supercell of 88 atoms whose images lie 13.0 Å apart. There, at one mean-value k-point, away from Γ, VASP relaxed 29 defect structures with PBEsol, and then, with r²SCAN, the best at each charge that the defect held. A relaxation stops, often at its first step in the second functional, once it is predicted to gain under 4 meV more in the first or 8 meV in the second, and that gain is counted. One that runs out of steps may have up to 50 meV left. The size correction (after Kumagai and Oba) uses a static permittivity of 11.5.", "Aligned by the mean electrostatic potential, HSE06's valence-band top lies 0.70 eV below r²SCAN's, and its conduction-band bottom 0.38 eV above r²SCAN's, whose gap is 4.11 eV with the supercell's settings. These values leave out spin–orbit coupling, which narrows the ground state's gap by 0.04 eV. Unless it is said below, a deep level stays put while those edges move, so its depth changes by that edge's shift.", "The formation energies and levels are from single points in our DFT code with r²SCAN, at the same k-point, on the structures that VASP relaxed: the perfect cell's and the defect's at charges of +2, +1, 0, −1, −2 and −4. The elements' energies are our DFT code's too, as the chemical potentials are. The structures, the spins, the orbitals that decide which states count and the relaxation that follows a capture are VASP's. So are r²SCAN's own gap and band edges above, and the energy by which the perfect crystal traps a carrier, which therefore compares only roughly with the energies here. Any other structure's energy is VASP's, plus the two codes' difference at the nearest of those charges.", "At a charge of +2, it has 6 O at 1.85 to 1.97 Å, where Zr had 6 O at 2.05 to 2.11 Å. At a charge of +1, with one unpaired electron and 71% of the atoms' spin on one W, it has 6 O at 1.90 to 1.99 Å, where Zr had 6 O at 2.05 to 2.11 Å. At a charge of 0, with two unpaired electrons and 70% of the atoms' spin on one W, it has 6 O at 1.95 to 2.02 Å, where Zr had 6 O at 2.05 to 2.11 Å. At a charge of −1, with three unpaired electrons and 64% of the atoms' spin on one W, it has 6 O at 2.01 to 2.04 Å, where Zr had 6 O at 2.05 to 2.11 Å.", "These energies put the crystal 47 meV per atom above its competing phases of other formulas, so it is taken as level with them, which narrows the chemical potentials' range or fixes them.", "At a charge of +1 the defect can capture a hole from the valence-band top, which frees 3.09 eV. The atoms then move, by 2.2 amu^½ Å in mass-weighted distance, and give 0.70 eV to phonons, so the emission peaks at 2.39 eV. Of that relaxation, 0.33 eV is the correction for the cell's size, mostly for the ions' polarisation beyond it. The motion and its forces are only those within the cell. By the forces that set off that motion, the phonons' mean energy is 108 meV, and so the Huang–Rhys factor is 6.4. That makes the band 0.65 eV wide at half its height in the cold, and 0.66 eV at 300 K. The two states' parabolas cross 2.1 eV up, which is the classical barrier to capture without light. Any error in HSE06's gap passes into these energies. Stiff modes rule the phonons' mean energy, and far softer ones the atoms' motion, so that Huang–Rhys factor can't be trusted. This isn't the light of a transition within W's own d or f shells, which wasn't calculated. The hole is taken from its band's edge, though by this method it first traps itself in this crystal, by 1.04 eV, which would lower the zero-phonon line by as much. In our tests in GaN, this method's emission peaks were 0.15 to 0.9 eV too low.", "Where W has a partly filled d or f shell, its levels are less sure, since r²SCAN misplaces such a shell. At a charge of −2 a state with four unpaired electrons lay lowest in PBEsol, but had some of its charge in a band. So the one that was kept, with no unpaired electrons, may be an excited state, and that charge more stable than it seems.", "These numbers aren't settled, and are only for information. With the Fermi level at the valence-band top, the formation energy came out at 23.24 eV at a charge of −4.", "O₂ is taken as no richer than at 1000 K and 1 bar, and all else is at 0 K. With the Fermi level less than 2.57 eV above the valence-band top its energy is below zero, so it would form until it had pushed the Fermi level back.", "The remaining notes are on the crystal's structure and ground state.", "Another structure of this formula, one built by analogy with a form of ZrMo₂O₈, in space group C2/m, lies 5 meV per atom below the crystal."]}, "run_times": {"this_property": ["Our DFT code, HSE06 single point with band energies (44 atoms, 2×2×2 k-mesh, bands at 1 k-point): 3.4 min on 16 vCPUs (AMD EPYC).", "Our DFT code, r²SCAN single point with band energies (44 atoms, 32 k-points, bands at 4 k-points): 14 s on 16 vCPUs (AMD EPYC).", "Our DFT code, r²SCAN DFPT Γ-point phonons, permittivity and Born charges with their ground state (44 atoms, 3×3×3 k-mesh, further k-points of its own for the field's response): 4.0 min on 16 vCPUs (AMD EPYC).", "pydefect, finite-size charge corrections, 33 runs: 2 to 3 s each on 4 vCPUs (AMD EPYC), summing to 74 s.", "Our DFT code, r²SCAN single point, 7 runs (88 atoms, 1 k-point): from 40 s (charged cell) to 5.7 min (spin-polarised) on 4 vCPUs (Intel Xeon), summing to 16 min.", "Its runs, timed or not, include those on the perfect crystal, and any on an element, but not those behind its hull of competing phases."]}}